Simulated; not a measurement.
{"material": "amorphous Hf₀.₈Al₀.₂O₁.₉ on GaN", "family": "amorphous insulators on GaN and silicon carbide", "design": {"channel": "GaN", "host": "Hf", "guest": "Al", "share": 0.2, "nitrogen": 0}, "what": "one cell of amorphous Hf₀.₈Al₀.₂O₁.₉", "formula": "Al8Hf32O76", "method": "Quenched from the melt with the learned potential PET-MAD, which also gave the vibrations, and relaxed with its cell in r²SCAN (our DFT code). The gap with vibrations is from one snapshot, so its difference from the gap at rest is noisy. A gap is at Γ. It passes over one filled level for every 20 anions, and up to as many empty ones that are spread over fewer than ten atoms. The optical permittivity is from r²SCAN in VASP.", "check_against_measurements": {"summary": "Barriers for holes were compared with 18 photoemission values from three groups, mostly of simple oxides on GaN. A change of insulator within one group's values was 0.63 eV off, against 1.03 eV for predicting no change, but among the metal oxides alone it was hardly better than predicting no change. Barriers for electrons failed the same check (1.6 eV off, no better than no change), and oxynitrides, the interface's own dipole and the other properties are unchecked.", "properties": {"barrier for holes": {"bar": "missed, with an error in a change of 0.63 eV, where 0.5 was allowed and predicting no change gives 1.03", "least_change_taken_as_resolved": "0.65 eV"}}, "failed": {"barrier for electrons": "an error in a change of 1.63 eV, against a bar of 0.50 and 1.60 for predicting no change"}}, "known_limit": "Against 12 measured cases on GaN and SiC, ten of this method's conduction edges were within about 0.8 eV, as often high as low. MgO's was about 3 eV too low, and that of an oxide of Al and Ti 1.5 eV too high. So a change in the barrier for electrons between insulators was no better than predicting none.", "caveats": ["By our own rule, a cell is partly crystallised if its cations' strongest Bragg peak is over half a perfect crystal's. Glassy ones have 0.15 to 0.4 of it, and some lie between.", "The hybrid's gaps of these glasses can miss those of real films by about 2 eV either way. Silica's is 9.9 eV against a measured 8.9 (Afanas'ev and Stesmans, 2000), and MgO's barriers on GaN are 2.3 eV for holes and 0.1 for electrons, against a measured 1.2 and 2.8 (Supardan and colleagues, 2019)."], "quench_ps": 14.7, "partly_crystallised": false, "density_g_cm3": 7.856, "optical_permittivity_zz": 3.791, "gap_ev": {"r2scan": 4.603, "hse06": 5.686, "dielectric_dependent_pbe0": 6.573, "dielectric_dependent_pbe0_with_vibrations": 6.382}, "cations": {"Al": {"anions_around": 4.25, "median_bond_angstrom": 1.78}, "Hf": {"anions_around": 6.25, "median_bond_angstrom": 2.112}}, "largest_force_left_ev_angstrom": 0.019, "structure_from_learned_potential": {"lattice_angstrom": [[11.477, 0.0, 0.0], [0.0, 11.477, 0.0], [0.0, 0.0, 11.477]], "sites_fractional": [["O", 0.1512, 0.9617, 0.3769], ["Al", 0.1158, 0.2766, 0.8576], ["O", 0.9841, 0.8923, 0.2118], ["O", 0.0131, 0.4976, 0.4021], ["Hf", 0.8681, 0.5741, 0.0301], ["O", 0.6974, 0.9823, 0.5821], ["Hf", 0.1556, 0.7279, 0.761], ["O", 0.7489, 0.7824, 0.3362], ["Hf", 0.2666, 0.4853, 0.6684], ["O", 0.7729, 0.6414, 0.8747], ["O", 0.3314, 0.438, 0.2841], ["Hf", 0.0549, 0.042, 0.2551], ["O", 0.4349, 0.4957, 0.5827], ["Hf", 0.7166, 0.8111, 0.9435], ["O", 0.9549, 0.4928, 0.8844], ["O", 0.2114, 0.8048, 0.1163], ["Hf", 0.493, 0.6752, 0.6671], ["Hf", 0.2902, 0.0547, 0.4463], ["O", 0.5693, 0.7086, 0.963], ["Hf", 0.1421, 0.6234, 0.4447], ["O", 0.1558, 0.4172, 0.8058], ["O", 0.5658, 0.9261, 0.4273], ["O", 0.35, 0.2583, 0.146], ["O", 0.4019, 0.0611, 0.3068], ["O", 0.6642, 0.5784, 0.1023], ["Hf", 0.2211, 0.9368, 0.0169], ["O", 0.5029, 0.1637, 0.8412], ["O", 0.1404, 0.6048, 0.2613], ["Hf", 0.688, 0.8112, 0.4942], ["O", 0.6209, 0.1476, 0.3847], ["O", 0.0407, 0.7552, 0.4373], ["Hf", 0.4603, 0.9742, 0.8309], ["O", 0.1324, 0.6036, 0.627], ["O", 0.312, 0.6685, 0.4119], ["O", 0.921, 0.3332, 0.675], ["O", 0.9376, 0.0487, 0.407], ["O", 0.3451, 0.9036, 0.4933], ["Hf", 0.0243, 0.9093, 0.5019], ["Hf", 0.4715, 0.2346, 0.2849], ["O", 0.7797, 0.1247, 0.7501], ["O", 0.3291, 0.2422, 0.4295], ["Hf", 0.4606, 0.2969, 0.5666], ["Hf", 0.8702, 0.2741, 0.0771], ["O", 0.5497, 0.1138, 0.154], ["Al", 0.1064, 0.4995, 0.933], ["Al", 0.5846, 0.0581, 0.5085], ["Hf", 0.8, 0.157, 0.337], ["O", 0.6168, 0.9683, 0.9103], ["O", 0.7552, 0.4714, 0.4102], ["O", 0.777, 0.299, 0.2352], ["O", 0.3438, 0.3149, 0.7045], ["Al", 0.3559, 0.2106, 0.8181], ["O", 0.0406, 0.5561, 0.074], ["O", 0.7891, 0.8645, 0.7905], ["Hf", 0.9775, 0.1871, 0.5944], ["Al", 0.8058, 0.9847, 0.6945], ["O", 0.3116, 0.0659, 0.7676], ["O", 0.8691, 0.5376, 0.2105], ["O", 0.4509, 0.8121, 0.2639], ["O", 0.5531, 0.5592, 0.7705], ["Al", 0.4069, 0.7927, 0.4138], ["Hf", 0.6768, 0.0556, 0.0488], ["O", 0.7495, 0.1962, 0.9812], ["Hf", 0.545, 0.9664, 0.2588], ["Hf", 0.2108, 0.6363, 0.1038], ["O", 0.7874, 0.4196, 0.0406], ["O", 0.9909, 0.72, 0.7838], ["O", 0.5513, 0.3628, 0.1897], ["O", 0.8598, 0.8202, 0.5646], ["O", 0.1472, 0.0841, 0.5628], ["O", 0.8421, 0.2469, 0.4838], ["O", 0.4537, 0.1145, 0.5604], ["O", 0.61, 0.2758, 0.6422], ["Hf", 0.1483, 0.016, 0.7255], ["Hf", 0.179, 0.2551, 0.1088], ["O", 0.8091, 0.9482, 0.0316], ["O", 0.9544, 0.01, 0.6491], ["O", 0.171, 0.1816, 0.2818], ["O", 0.8586, 0.5401, 0.6436], ["O", 0.065, 0.2935, 0.4923], ["Hf", 0.8403, 0.7091, 0.7048], ["O", 0.1776, 0.6392, 0.9215], ["Hf", 0.6992, 0.4658, 0.2436], ["Al", 0.8691, 0.4438, 0.7669], ["O", 0.7329, 0.0143, 0.2388], ["Hf", 0.6227, 0.5277, 0.9159], ["O", 0.2461, 0.2266, 0.9254], ["Hf", 0.4292, 0.5257, 0.4019], ["O", 0.2389, 0.4607, 0.4939], ["O", 0.6717, 0.7133, 0.64], ["O", 0.1429, 0.0729, 0.0915], ["O", 0.4971, 0.4171, 0.9591], ["Hf", 0.1838, 0.3373, 0.3745], ["O", 0.3859, 0.6086, 0.1075], ["O", 0.0685, 0.1716, 0.7613], ["Hf", 0.4034, 0.4241, 0.102], ["O", 0.1598, 0.8942, 0.8611], ["O", 0.5146, 0.3628, 0.4132], ["O", 0.2278, 0.4387, 0.042], ["O", 0.1372, 0.8615, 0.6377], ["Hf", 0.886, 0.4255, 0.5039], ["O", 0.7307, 0.4, 0.822], ["O", 0.3219, 0.641, 0.7261], ["Al", 0.0181, 0.5104, 0.2378], ["O", 0.0314, 0.286, 0.9903], ["O", 0.0824, 0.3679, 0.2199], ["Hf", 0.5362, 0.698, 0.1439], ["O", 0.3845, 0.9478, 0.9805], ["O", 0.8284, 0.7397, 0.0681], ["O", 0.5522, 0.5804, 0.2878], ["Hf", 0.6658, 0.2374, 0.7975], ["O", 0.5173, 0.7107, 0.4885], ["O", 0.6204, 0.8611, 0.124], ["Hf", 0.8212, 0.8591, 0.1966], ["O", 0.9242, 0.15, 0.1953], ["O", 0.4717, 0.837, 0.7352]]}, "structure_after_r2scan": {"lattice_angstrom": [[11.276, 0.055, 0.287], [0.055, 11.738, 0.042], [0.287, 0.042, 11.415]], "sites_fractional": [["O", 0.1559, 0.9694, 0.3787], ["Al", 0.1144, 0.2791, 0.8564], ["O", 0.0167, 0.9086, 0.1642], ["O", 0.0076, 0.5007, 0.4052], ["Hf", 0.8641, 0.5756, 0.0346], ["O", 0.6939, 0.9789, 0.5854], ["Hf", 0.1534, 0.729, 0.7586], ["O", 0.7755, 0.7956, 0.3336], ["Hf", 0.2666, 0.4854, 0.6606], ["O", 0.7697, 0.6445, 0.8757], ["O", 0.3312, 0.427, 0.2785], ["Hf", 0.0628, 0.0486, 0.2569], ["O", 0.4346, 0.4782, 0.5746], ["Hf", 0.7172, 0.8111, 0.9496], ["O", 0.9532, 0.4955, 0.8869], ["O", 0.2273, 0.7861, 0.1144], ["Hf", 0.4914, 0.6977, 0.6723], ["Hf", 0.2948, 0.0543, 0.4538], ["O", 0.5639, 0.7143, 0.9687], ["Hf", 0.1388, 0.6231, 0.4415], ["O", 0.1535, 0.4167, 0.8011], ["O", 0.5797, 0.9296, 0.4188], ["O", 0.3536, 0.2552, 0.1391], ["O", 0.4053, 0.0598, 0.3085], ["O", 0.6691, 0.5808, 0.0996], ["Hf", 0.1818, 0.921, 0.0306], ["O", 0.495, 0.1621, 0.8448], ["O", 0.1443, 0.5976, 0.2587], ["Hf", 0.6969, 0.8152, 0.4907], ["O", 0.6226, 0.1478, 0.39], ["O", 0.0554, 0.7643, 0.43], ["Hf", 0.4502, 0.9787, 0.8507], ["O", 0.1308, 0.6063, 0.6238], ["O", 0.3165, 0.6631, 0.4141], ["O", 0.9108, 0.3321, 0.6841], ["O", 0.9272, 0.0228, 0.3895], ["O", 0.3473, 0.9028, 0.4955], ["Hf", 0.0233, 0.9105, 0.5035], ["Hf", 0.4722, 0.2312, 0.2763], ["O", 0.7515, 0.1228, 0.7658], ["O", 0.3307, 0.2396, 0.4256], ["Hf", 0.4683, 0.2938, 0.5605], ["Hf", 0.8697, 0.2751, 0.0832], ["O", 0.5544, 0.1115, 0.1519], ["Al", 0.1064, 0.4978, 0.9314], ["Al", 0.5834, 0.0518, 0.5085], ["Hf", 0.8004, 0.153, 0.3404], ["O", 0.6067, 0.9636, 0.9273], ["O", 0.7536, 0.4586, 0.4149], ["O", 0.7733, 0.2947, 0.2441], ["O", 0.3388, 0.3087, 0.6948], ["Al", 0.3506, 0.2058, 0.8073], ["O", 0.0405, 0.5533, 0.0752], ["O", 0.7832, 0.8646, 0.7892], ["Hf", 0.9797, 0.1916, 0.6062], ["Al", 0.7912, 0.9915, 0.7032], ["O", 0.3047, 0.0636, 0.7675], ["O", 0.8656, 0.5417, 0.218], ["O", 0.4522, 0.8115, 0.2671], ["O", 0.5408, 0.5726, 0.7704], ["Al", 0.4041, 0.788, 0.4169], ["Hf", 0.6882, 0.0592, 0.0427], ["O", 0.753, 0.2043, 0.9836], ["Hf", 0.5484, 0.9619, 0.254], ["Hf", 0.2174, 0.6252, 0.0961], ["O", 0.7928, 0.4196, 0.0589], ["O", 0.9874, 0.7155, 0.7873], ["O", 0.5537, 0.362, 0.1793], ["O", 0.8677, 0.8169, 0.5624], ["O", 0.1435, 0.0875, 0.569], ["O", 0.8511, 0.2353, 0.4853], ["O", 0.452, 0.1134, 0.5631], ["O", 0.6094, 0.2864, 0.6506], ["Hf", 0.1407, 0.0145, 0.734], ["Hf", 0.1805, 0.2546, 0.1043], ["O", 0.8184, 0.9482, 0.0192], ["O", 0.941, 0.0179, 0.6484], ["O", 0.1689, 0.185, 0.2819], ["O", 0.8616, 0.5408, 0.6444], ["O", 0.0647, 0.3019, 0.5013], ["Hf", 0.8406, 0.71, 0.7027], ["O", 0.1797, 0.6344, 0.9145], ["Hf", 0.6994, 0.4611, 0.2461], ["Al", 0.8695, 0.45, 0.7709], ["O", 0.7386, 0.0166, 0.2256], ["Hf", 0.6158, 0.5395, 0.9091], ["O", 0.245, 0.2323, 0.9207], ["Hf", 0.4214, 0.5112, 0.3976], ["O", 0.2379, 0.462, 0.4866], ["O", 0.6745, 0.7173, 0.6398], ["O", 0.1509, 0.0804, 0.0902], ["O", 0.5103, 0.4041, 0.9448], ["Hf", 0.1848, 0.3362, 0.3715], ["O", 0.3961, 0.5931, 0.1055], ["O", 0.0618, 0.1703, 0.7719], ["Hf", 0.4094, 0.4148, 0.09], ["O", 0.1424, 0.891, 0.8655], ["O", 0.52, 0.3572, 0.4006], ["O", 0.2329, 0.4368, 0.034], ["O", 0.1322, 0.867, 0.6413], ["Hf", 0.8834, 0.4198, 0.5082], ["O", 0.7275, 0.4123, 0.8293], ["O", 0.3201, 0.6424, 0.7101], ["Al", 0.0169, 0.5097, 0.239], ["O", 0.0321, 0.2936, 0.9931], ["O", 0.0817, 0.3686, 0.2227], ["Hf", 0.5366, 0.6945, 0.1491], ["O", 0.35, 0.9512, 0.9873], ["O", 0.8416, 0.7434, 0.0661], ["O", 0.5535, 0.579, 0.2932], ["Hf", 0.6525, 0.2528, 0.8093], ["O", 0.5221, 0.7278, 0.4952], ["O", 0.6355, 0.8499, 0.1304], ["Hf", 0.8425, 0.8689, 0.1855], ["O", 0.9314, 0.1542, 0.1981], ["O", 0.4635, 0.8454, 0.7506]]}, "run_times": ["r²SCAN and HSE06 on the channel's crystal in our DFT code (4 atoms): 11 s on 16 vCPUs (Intel Xeon).", "melt, quench and vibrations of the glass with PET-MAD, 6 runs (116 atoms): 1,861 to 2,797 s each on 4 vCPUs (AMD EPYC).", "r²SCAN relaxation of the glass in our DFT code, 6 runs (116 atoms): 190 to 754 s each on 16 vCPUs (AMD EPYC, Intel Xeon).", "levels of the glass in our DFT code, once with HSE06 and twice with dielectric-dependent PBE0, 6 runs (116 atoms): 586 to 992 s each on 16 vCPUs (AMD EPYC, Intel Xeon).", "melt and quench of the insulator on the channel with PET-MAD, 10 runs (293 atoms): 662 to 1,706 s each on 16 vCPUs (AMD EPYC, Intel Xeon).", "r²SCAN relaxation of the stack in our DFT code, 10 runs (383 atoms): 480 to 2,943 s each on 16 vCPUs (AMD EPYC, Intel Xeon)."]}